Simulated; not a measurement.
{"formula": "BaUO2(PO4)F", "space_group": "P2_1/c", "property": "elastic stiffness", "method": {"name": "r²SCAN, from the stresses under strains of about 1% with the atoms relaxed, at 0 K", "program": "dft", "known_error": "In our tests of r²SCAN on semiconductors and insulators without moments, the bulk modulus was typically 6% from the measured one (167 crystals), and the shear modulus 4%, mostly too high (57)."}, "notes": ["The constants are the independent ones, in Voigt's notation, with x along a and y in the plane of a and b.", "The first three moduli are a polycrystal's, as Hill's means of Reuss's and Voigt's bounds, and they give the sound speeds and the Debye temperature. The hydrostatic bulk modulus is a single crystal's, in the limit of zero pressure. The minimum conductivity is Cahill's estimate of what vibrations alone would carry in the same solid fully disordered, at high temperature, and isn't the crystal's.", "An elastically stable crystal can still have unstable vibrations.", "The values leave out spin–orbit coupling.", "The remaining notes are on the crystal's structure and ground state.", "Where empty 5f levels set the gap, that in r²SCAN can be far narrower than a hybrid functional's, and we haven't tested it against measurement.", "With spin–orbit coupling a gap in r²SCAN is usually too narrow, so it needn't be nearer the real one than the gap without."], "caution": "The crystal's structure or ground state is in some doubt; see the notes after the results.", "values": {"bulk_modulus_GPa": 59.0, "shear_modulus_GPa": 30.0, "young_modulus_GPa": 76.9, "poisson_ratio": 0.28, "elastically_stable": true, "elastic_constants_GPa": {"C11": 139, "C12": 58.1, "C13": 29.1, "C22": 105, "C23": 34.3, "C33": 74.3, "C44": 25.7, "C55": 21.7, "C66": 45.1, "C15": 4.6, "C25": 3.9, "C35": 3.2, "C46": 6.4}, "density_g_per_cm3": 5.72, "hydrostatic_bulk_modulus_GPa": 55.6, "bulk_modulus_bounds_GPa": [55.6, 62.4], "shear_modulus_bounds_GPa": [28.3, 31.6], "universal_anisotropy_index": 0.71, "bulk_over_shear_modulus": 1.97, "young_moduli_along_x_y_z_GPa": [105, 73.1, 62.0], "linear_compressibilities_along_x_y_z_per_TPa": [3.26, 4.51, 10.2], "longitudinal_sound_speed_km_per_s": 4.16, "transverse_sound_speed_km_per_s": 2.29, "mean_sound_speed_km_per_s": 2.55, "debye_temperature_K": 307, "minimum_lattice_thermal_conductivity_W_per_m_K": 0.79}, "structure": {"cell": {"a": 6.679, "b": 8.315, "c": 10.913, "beta": 92.6}, "sites": [["Ba", "4e", 0.1678, 0.2299, 0.4917], ["U", "4e", 0.393, 0.6153, 0.2634], ["P", "4e", 0.0908, 0.5378, 0.7338], ["O", "4e", 0.0464, 0.5371, 0.8686], ["O", "4e", 0.0942, 0.5139, 0.3484], ["O", "4e", 0.1483, 0.7075, 0.6893], ["O", "4e", 0.2607, 0.0829, 0.208], ["O", "4e", 0.3867, 0.5264, 0.1139], ["O", "4e", 0.4225, 0.706, 0.4116], ["F", "4e", 0.4424, 0.1586, 0.8225]], "relaxed_in": "r²SCAN", "starting_structure": "a measured one from the Crystallography Open Database"}, "ground_state": {"method": "r²SCAN", "program": "dft", "energy_above_hull_meV_per_atom": 0, "magnetic_order": "none"}, "notes_on_the_results": {"notes": ["The remaining notes are on the crystal's structure and ground state.", "The ground state's band edges weren't searched for again with spin–orbit coupling, so its gap with that may be too wide."]}, "run_times": {"this_property": ["r²SCAN relaxation in a fixed cell for the elastic constants, 9 runs (40 atoms, 36 k-points): from 26 s (4 steps) to 82 s (7 steps) on 16 vCPUs (AMD EPYC), summing to 7.7 min."]}}